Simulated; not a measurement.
{"property": "core-level binding energies and their shifts (XPS)", "surface": "bare MgO(100)", "species": "HfCl4 (hafnium tetrachloride), adsorbed whole. Its Hf is bonded to 1 O of the surface; 4 of its Cl are each bonded to 1 Mg of the surface. Within the slab 1 Mg–O bond opened.", "structure_from": "r²SCAN+rVV10 in our DFT code relaxed it, after a search with a learned potential. It's the lowest structure found in which the adsorbate stays whole, and its reactions, which may lead lower, weren't searched for. In that functional it lies at -2.46 eV from the clean slab and the free adsorbate.", "series": ["Core levels after adsorption of compounds of Hf on bare MgO(100), changing the ligands", "Core levels after adsorption of the compounds MCl4 on bare MgO(100), changing the central atom M", "Core levels after adsorption of HfCl4 on bare oxides, changing the oxide"], "slab": "The slab was cut from the bulk crystal, with 3 planes, of which the lowest is held. Its back is bare and relaxed. Here its cell has 48 Mg, 48 O, Hf and 4 Cl in all, on 1.41 nm², which makes 0.71 of the added species per nm².", "definition": "A binding energy is the energy that takes one electron out of that atom's core shell, with the other electrons relaxed and the nuclei held, as in the main line of an X-ray photoelectron spectrum (XPS). It counts from the clean face's vacuum level, with the substrate's own lines held where they are on the clean face, as spectra are aligned in practice. A measured spectrum counts from the sample's Fermi level, and so lies several eV lower, so it's the distances between the lines here, the substrate's included, that compare with one. A shift is this line less the other, so that a positive one is a higher binding energy. Its initial-state part is the change in the depth of the shell's Kohn–Sham level without a hole, and its final-state part is the rest, which is negative where the hole is better screened. Satellites, multiplets and vibrations are left out.", "method": "Plane-wave PAW DFT in VASP 6.6.1, in r²SCAN, HSE06 and PBEsol, all on that one structure, with a cutoff of 450 eV, real-space projectors, Gaussian smearing of 0.05 eV, the Γ point, and the Coulomb kernel cut off across the vacuum. The PAW files are Mg_GW, O, Hf_sv_GW and Cl_GW. Each energy is the difference of two self-consistent total energies, with and without the hole (ΔSCF). The hole is spherical and has no spin, and the rest of the core is frozen. The runs have no spin. The electron leaves the slab. Our own classical correction turns the thin slab, with a hole in every cell, into a thick solid with one hole. It treats the hole as a charge in a layered dielectric (after Komsa and Pasquarello, Phys. Rev. Lett. 110, 095505, 2013), whose permittivity is the slab's own answer to a field in r²SCAN. With a hole the bands' fillings are held, with few or no empty bands, so VASP's warnings of too few bands and of their order are expected. The energy is minimised until a step gains under 3 meV, or for at most 16 steps (twice, if those still gain over 30), in PBEsol from the ground state's orbitals, and then in each other functional from the last one's. That aims at the state which grows out of the ground state, though where the hole pulls an empty level down, electrons can drift into it. Charges are Bader's, from critic2, and count the hole's own. They're only a rough guide to a shift, since a hole makes its atom's basin swell, and the border between two atoms of one element moves easily. So a species' gain of Bader electrons overstates what the hole draws from the slab, most of all where its atom is bonded to the surface. A bond here is a distance within about 0.4 Å of the sum of two covalent radii.", "scale": "The calculation gives only differences, so each functional is made to match one measured line of each element, which no shift depends on: Hf 4f7/2 at 14.2 eV from the Fermi level in hafnium (as given by the X-Ray Data Booklet), with HSE06 made to match r²SCAN on HfCl4 gas instead; Cl 2p3/2 at 207.39 eV in HCl gas (as given by Beach, 1985); Mg 2p3/2 at 49.5 eV from the Fermi level in magnesium (as given by the X-Ray Data Booklet), with HSE06 made to match r²SCAN on MgCp2 gas instead; O 1s at 539.9 eV in H2O gas (as given by Ozaki et al., 2016). ", "known_errors": "Our lab check was on OH, water and small molecules on oxides, half of them on TiO₂. r²SCAN missed 14 measured shifts between two lines of one element in one sample by 0.30 eV on average, or 11% of their mean size (HSE06 by 0.31 eV and PBEsol by 0.29 eV), and by 1.1 at most, and had the right sign in 14 of the 14 of 0.2 eV or more. It missed 4 distances between lines of unlike elements by 0.34 eV on average, or 0.16% (HSE06 by 0.26 eV and PBEsol by 0.53 eV), and by 0.5 at most. That met our own marks. It had no case like this one, with such a species on this sort of substrate, so these values' errors may be larger. A transition metal's own line in a compound is less sure: r²SCAN missed 6 measured shifts of Ti, Cr, Fe and Co between gases by 0.45 eV on average, or 18% (HSE06 by 0.30 eV). The scale of Hf and Mg is set in a metallic crystal, and carries over to other materials less well. On such scales r²SCAN's binding energies of gases were off from measurements by -0.1 to +0.1 eV for Sn, -1.2 to -0.3 eV for Ti, -1.1 to -0.3 eV for Cr, +0.3 to +0.4 eV for Fe and +0.2 to +0.9 eV for Co (at most 0.3%), and no other element was tested. A distance between such a line and another element's has that error too, and shifts between like compounds should be surer. On the molecules by which we chose the PAW files, r²SCAN's shifts differed on average from those of all-electron PySCF, whose whole core relaxes, by 0.04 eV for Hf (2%; 3 molecules; 0.25 eV in the final-state part alone), 0.09 eV for Cl (3%; 7 molecules; 0.03 eV in the final-state part alone), 0.29 eV for Mg (12%; 4 molecules; 0.07 eV in the final-state part alone) and 0.03 eV for O (2%; 8 molecules; 0.05 eV in the final-state part alone). In tests on a few insulators and semiconductors, a line moved by 0.03 eV on average and 0.16 at most with the holes twice as far apart, at the same coverage (21 holes, in PBEsol); by 0.03 eV on average and 0.10 at most with a thicker slab (9 holes, in PBEsol); by 0.01 eV on average and 0.08 at most with a finer k-mesh (15 holes, in PBEsol); by 0.03 eV on average and 0.13 at most with a cutoff of 600 eV and exact projectors (9 holes, in r²SCAN). Between our thin slabs of one compound, the distance of the substrate's own lines from each other varies by up to about 0.4 eV (0.7 in SrTiO₃). No shift of a surface species from a free molecule was checked against measurements, and such a one also has the error of the face's vacuum level. The lines are for this coverage, and include the field of the species in the other cells. In three PBEsol tests outside metals, a quarter of the coverage moved a line by 0.14 to 0.37 eV, or 14 to 27% of the species' change to the vacuum level. A line also depends on its structure: bonds 0.02 Å shorter moved one molecule's Hf 4f by 0.22 eV.", "substrate": {"about": "Its own lines are of a hole on one atom near the clean slab's middle, which is only 2 Å under its outermost atoms, moved by their initial-state shifts to the mean of that element's atoms there.", "binding_energy_eV": {"Mg 2p3/2": {"r²SCAN": 53.14, "HSE06": 53.14, "PBEsol": 53.01}, "O 1s": {"r²SCAN": 533.87, "HSE06": 533.69, "PBEsol": 534.04}}, "electronic_permittivity_in_the_slab's_middle_in_r²SCAN": 3.1, "change_of_the_vacuum_level_from_the_clean_face's_in_r²SCAN_eV": 0.91}, "lines": [{"line": "Hf 4f7/2", "atom": "Hf1", "which_is": "Hf in HfCl4, bonded to 4 Cl, and to O of the surface", "atoms_like_it_with_itself": 1, "bond_lengths_ang": {"Cl": [2.42, 2.42, 2.42, 2.42], "surface O": [1.92]}, "height_over_the_clean_face's_outermost_heavy_atom_ang": 2.4, "doubt": "Its energy was slow to settle, probably as electrons drifted into a level that the hole pulls down. So every functional's value may include some or all of that transfer, and a measured line may be split, or lie higher. ", "binding_energy_eV": {"r²SCAN": 21.82, "HSE06": 21.79, "PBEsol": 21.41}, "shifts": [{"from": "free HfCl4's Hf bonded to 4 Cl", "eV": {"r²SCAN": -2.45, "HSE06": -2.48, "PBEsol": -2.48}, "initial-state_part_in_r²SCAN_eV": -1.46, "final-state_part_in_r²SCAN_eV": -0.99}], "in_r²SCAN": {"bader_charge_without_and_with_the_hole_e": [2.39, 2.41], "species'_gain_of_bader_electrons_with_the_hole": 0.32, "correction_for_the_hole's_images_already_included_eV": 2.17}}, {"line": "Cl 2p3/2", "atom": "Cl2", "which_is": "Cl in HfCl4, bonded to Hf, and to Mg of the surface", "atoms_like_it_with_itself": 4, "bond_lengths_ang": {"Hf": [2.42], "surface Mg": [2.73]}, "height_over_the_clean_face's_outermost_heavy_atom_ang": 2.8, "binding_energy_eV": {"r²SCAN": 203.54, "HSE06": 203.49, "PBEsol": 203.54}, "shifts": [{"from": "free HfCl4's Cl bonded to Hf", "eV": {"r²SCAN": -2.59, "HSE06": -2.65, "PBEsol": -2.6}, "initial-state_part_in_r²SCAN_eV": -1.66, "final-state_part_in_r²SCAN_eV": -0.93}], "in_r²SCAN": {"bader_charge_without_and_with_the_hole_e": [-0.7, 0.03], "species'_gain_of_bader_electrons_with_the_hole": 0.14, "correction_for_the_hole's_images_already_included_eV": 2.24}}, {"line": "Mg 2p3/2", "atom": "Mg3", "which_is": "surface Mg bonded to 5 O, and to Cl of the species", "atoms_like_it_with_itself": 4, "bond_lengths_ang": {"O": [2.0, 2.1, 2.1, 2.13, 2.3], "species Cl": [2.74]}, "height_over_the_clean_face's_outermost_heavy_atom_ang": 0.0, "binding_energy_eV": {"r²SCAN": 54.02, "HSE06": 54.06, "PBEsol": 53.86}, "shifts": [{"from": "the substrate's own line", "eV": {"r²SCAN": 0.88, "HSE06": 0.92, "PBEsol": 0.85}, "initial-state_part_in_r²SCAN_eV": 0.74, "final-state_part_in_r²SCAN_eV": 0.14}], "in_r²SCAN": {"bader_charge_without_and_with_the_hole_e": [1.68, 2.26], "correction_for_the_hole's_images_already_included_eV": 1.96}}, {"line": "O 1s", "atom": "O4", "which_is": "surface O bonded to 4 Mg, and to Hf of the species", "atoms_like_it_with_itself": 1, "bond_lengths_ang": {"Mg": [2.3, 2.3, 2.3, 2.3], "species Hf": [1.92]}, "height_over_the_clean_face's_outermost_heavy_atom_ang": 0.5, "binding_energy_eV": {"r²SCAN": 535.73, "HSE06": 535.61, "PBEsol": 535.79}, "shifts": [{"from": "the substrate's own line", "eV": {"r²SCAN": 1.86, "HSE06": 1.91, "PBEsol": 1.75}, "initial-state_part_in_r²SCAN_eV": 2.39, "final-state_part_in_r²SCAN_eV": -0.53}], "in_r²SCAN": {"bader_charge_without_and_with_the_hole_e": [-1.43, -0.86], "correction_for_the_hole's_images_already_included_eV": 2.07}}], "agreement_of_the_functionals": {"shifts_whose_sign_they_agree_on": 4, "shifts_whose_sign_they_disagree_on": 0, "their_mean_span": "0.08 eV, or 4% of the shifts' mean size"}, "clean_face's_top_atoms'_binding_energies_in_r²SCAN_eV": ["O bonded to 5 Mg, 0.0 Å deep: 533.71", "Mg bonded to 5 O, 0.0 Å deep: 53.87"], "structure": {"about": "In Å, with z along the outward normal. The atoms with lines are numbered, and the rest of the species and the slab's nearest atoms follow.", "cell_ang": [[11.866, 0.0, 0.0], [0.0, 11.866, 0.0], [0.0, 0.0, 18.0]], "atoms": ["Hf1 0.00 0.00 0.00", "Cl2 -1.70 -1.70 0.34", "Mg3 1.59 -1.59 -2.38", "O4 0.00 0.00 -1.92", "Cl -1.69 1.69 0.35", "Cl 1.69 1.69 0.35", "Cl 1.69 -1.69 0.35", "O 3.00 -3.00 -2.47", "O 0.00 -2.96 -2.45", "O 2.96 0.00 -2.45", "O 1.46 -1.46 -4.50", "Mg -1.59 -1.59 -2.38", "Mg -1.59 1.59 -2.38", "Mg 1.59 1.59 -2.38", "Mg 0.00 0.00 -4.63", "Mg 1.49 -4.47 -2.46", "Mg 4.47 -1.49 -2.46", "Mg 2.98 -2.98 -4.55", "Mg 0.00 -2.96 -4.52", "Mg 2.96 0.00 -4.53", "O 0.00 2.96 -2.45", "O -2.96 0.00 -2.45", "O -1.46 -1.46 -4.50", "O -1.46 1.46 -4.50", "O 1.46 1.46 -4.50", "O -3.00 -3.00 -2.47", "O 3.00 3.00 -2.47", "O -3.00 3.00 -2.47", "O 1.48 -4.45 -4.55", "O 4.45 -1.48 -4.55"]}, "run_times": ["the ground state of a slab in VASP, in PBEsol and then r²SCAN and then HSE06, with its answer to a field (101 atoms): 734 s on 16 vCPUs (Intel Xeon).", "a core hole of a slab in VASP, in PBEsol and then r²SCAN and then HSE06, 4 runs (101 atoms): 442 to 687 s each on 16 vCPUs (AMD EPYC)."]}